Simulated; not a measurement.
{"material": "perovskite SrTiO₃ with 4 Ca for Sr in 8 formula units, with its cations in a quasi-random order, as a (001) film at −1% biaxial strain", "wanted": "its permittivity, soft modes and gap, as a capacitor's dielectric", "series": ["perovskite SrTiO₃ with 4 M for Sr in 8 formula units, with its cations in a quasi-random order, as a (001) film at −1% biaxial strain: M changes", "perovskite SrTiO₃ with 4 Ca for Sr in 8 formula units, with its cations in a quasi-random order, as a (001) film under biaxial strain: the strain changes"], "method": "Plane-wave PAW DFT in VASP 6.6.1 (a patched build, r10), at 0 K and without spin, in a neutral periodic cell, Sr₄Ca₄Ti₈O₂₄. It has a cutoff of 600 eV, mostly the GW potentials, a correction for Pulay stress, and 8 k-points, moved a quarter of a step off Γ. Its cations' order is the one in that cell whose pair correlations are nearest to a random alloy's. The learned potential PET-MAD searched for distortions from 33 shaken starts, and PBEsol relaxed its lowest 3 minima and went on from the lowest. As the cell repeats, its added Ca atoms form an endless network of sites under 4 Å apart. Each functional relaxed the atoms and the lattice itself, and went on downhill wherever a vibration at Γ was unstable, alone or with a strain, whose stiffness was taken from the learned potential. So only distortions with this cell's period were tried. The film is a bulk cell with no surfaces, which can stretch and shear out of its plane. Its strain is counted from the stress-free cell's lattice in the same functional, made cubic at its own volume, and is positive in tension. Force constants are by central differences: along all 117 directions in PBEsol, and along the soft and polar ones (16 in r²SCAN+rVV10 and 18 in the LDA) in the others, with PBEsol's between the rest. Optical permittivities and Born charges are by perturbation theory, which VASP doesn't have for meta-GGAs. So each permittivity that is labelled r²SCAN+rVV10 has that functional's structure and forces, but PBEsol's optical part and Born charges on that structure. For fields of 1 MV/cm, the atoms are relaxed at fixed strain under the field's forces on their zero-field Born charges, with the symmetry that the field leaves. Gaps are on a finer mesh through Γ. A hybrid's is for the r²SCAN+rVV10 structure, as PBEsol's gap there plus the hybrid's change from it on a coarse mesh. The dielectric-dependent hybrid is PBE0 with its share of exact exchange set to 1 over PBEsol's mean optical permittivity there.", "definitions": "Permittivities are relative and at fixed strain, for one domain with classical ions at 0 K, and have no part from moving walls, hopping defects or carriers. a, b and c are the conventional axes of the ideal perovskite structure, as this cell deforms them. Where it shears them, values along a, b and c are along the three perpendicular directions that lie nearest to them. A mean is a third of the trace. A numerical range is for every force constant being 0.1 eV/Å² stiffer or softer, and a permittivity is given as over a value where a direction that carries a dipole is too flat to resolve. The permittivity between two fields is the change in electric displacement over the change in field, each applied to the relaxed cell. An axis's soft mode is the lowest transverse vibration that gives at least a tenth of the ions' permittivity along it, or else the one that gives most. Where several give about a tenth, a slight change in the forces can change which that is. Even with no strain, a film's plane can split equal vibrations, and so their share. A negative frequency is an imaginary one. A polar distortion is one that allows a polarisation which the ions on their ideal sites wouldn't, and may be only a dopant's off-centring. Shifts are from the nearest ideal sites, less the anions' mean shift. Their polarisation has no part from the electrons, and includes that of the atoms that move around a dopant or vacancy, which isn't ferroelectricity. Space groups hold within 0.012 Å, and coordinations are Hoppe's effective ones. A cell's framework is the bonds of the cations on Ti's sites, up to 1.3 times each one's mean length. The cell counts as its phase while it keeps most of the ideal framework's bonds, gains few others, and keeps roughly its shape, so it may be tilted, distorted, or rebuilt around a dopant.", "known_errors": ["Against measurements, where the first method is judged by marks that were set beforehand. In these checks alone, a cell with any polar distortion counts as having a 1/ε of 0, since none of the measured crystals is ferroelectric.", "1/ε of titanates and KTaO₃ at room temperature, in r²SCAN+rVV10, PBEsol and the LDA: 5 values are off by a mean 46%, 61% and 32%, or with signs −43%, −61% and −12% (mark 20%). That misses. Scored again afterwards, with each polar cell's own permittivity: 5 values are off by a mean 36%, 42% and 32%, or with signs −33%, −41% and −12%.", "1/ε of rutile, titanates and BaZrO₃ under 50 K, in r²SCAN+rVV10, PBEsol and the LDA: 6 values are off by a mean 32%, 49% and 31%, or with signs −27%, −49% and −2.7% (mark 20%). That misses.", "1/ε between undoped oxides or their axes, in r²SCAN+rVV10, PBEsol and the LDA: 20 changes are off by 23%, 24% and 26% of their mean size (mark 50%); the sign is right in 20, 20 and 20 of 20 (mark 80%). That passes. Scored again afterwards, with each polar cell's own permittivity: 20 changes are off by 24%, 26% and 26% of their mean size; the sign is right in 20, 19 and 20 of 20.", "1/ε with doping or alloying, in rutile, perovskites and MgO, where Al in rutile has only a sign, in r²SCAN+rVV10, PBEsol and the LDA: 7 changes are off by 132%, 122% and 136% of their mean size (mark 50%); the sign is right in 8, 5 and 7 of 10 (mark 80%). That misses. Scored again afterwards, with each polar cell's own permittivity: 7 changes are off by 62%, 72% and 63% of their mean size; the sign is right in 8, 6 and 7 of 10.", "Whether a crystal, alloy or strained film is ferroelectric when cold, in r²SCAN+rVV10, PBEsol and the LDA: it's right in 17, 15 and 17 of 19 (mark 80%). That passes.", "Anatase's soft mode under strain, with no measurement on strained rutile, in r²SCAN+rVV10, PBEsol and the LDA: 3 changes are off by 113%, 121% and 62% of their mean size (mark 50%); the sign is right in 3, 3 and 3 of 3 (mark 100%). That misses.", "SrTiO₃'s permittivity between ±1 MV/cm at room temperature, from a fit that is probably extrapolated, and which of two directions in rutile a field lowers more, in r²SCAN+rVV10, PBEsol and the LDA: 1 value is off by 39%, 54% and 17%, or with signs 39%, 54% and 17% (mark 30%); the sign is right in 1, 1 and 1 of 1 (mark 100%). That misses.", "Undoped oxides' soft modes at room temperature, in r²SCAN+rVV10, PBEsol and the LDA: 11 values are off by a mean 17%, 27% and 15%, or with signs −14%, −27% and −9% (mark 15%). That misses.", "Lattice constants from rutile to RuO₂, IrO₂ and SnO₂, in r²SCAN+rVV10, PBEsol and the LDA: 6 changes are off by 10%, 17% and 16% of their mean size (mark 20%); the sign is right in 6, 6 and 6 of 6 (mark 100%). That passes.", "Undoped oxides' lattice constants at room temperature, in r²SCAN+rVV10, PBEsol and the LDA: 12 values are off by a mean 0.2%, 0.3% and 1.2%, or with signs −0.2%, −0.3% and −1.2% (mark 0.5%). That passes.", "Undoped oxides' optical permittivity, which for the first method is PBEsol's on its structure, in r²SCAN+rVV10, PBEsol and the LDA: 7 values are off by a mean 15%, 16% and 15%, or with signs 15%, 16% and 15% (mark 10%). That misses.", "Undoped oxides' gaps, mostly optical ones, in HSE06, the dielectric-dependent hybrid, r²SCAN+rVV10, PBEsol and the LDA: 18 values are off by a mean 8%, 6%, 29%, 42% and 40%, or with signs −2.6%, 3.0%, −29%, −42% and −40% (mark 10%); 11 changes are off by 38%, 20%, 38%, 48% and 43% of their mean size (mark 50%); the sign is right in 10, 11, 10, 9 and 10 of 11 (mark 80%). That passes.", "Undoped SrTiO₃ is slightly ferroelectric here in r²SCAN+rVV10 and PBEsol, but not in the LDA, so a change that undoes this can raise its permittivity. The real crystal isn't polar even when cold, because of its ions' quantum motion, which is left out here.", "A ferroelectric cell's permittivity is that of one frozen domain. So a dopant or strain that makes it more polar can lower it here, and yet raise it at room temperature, by bringing the Curie point nearer. No such permittivity has a check against measurements.", "A finer k-mesh moved a soft mode's force constant by up to 0.1 eV/Å² in rutile, anatase and SrTiO₃, which is about 3% of a permittivity of 100, and 30% of one of 1,000. Equivalent axes can differ by as much. Four cases were repeated whole on finer meshes, which moved their gaps by under 1%.", "In the first 63 repeats in Quantum ESPRESSO, with other potentials, PBEsol's 1/ε differed by a median 3%. Soft crystals differed more: KTaO₃'s permittivity was about 330 here and 2,500 there, and BaO's 109 and 75.", "A doped cell is one arrangement, and not an average over them. So the arrangement, and the cell's shape, can decide the sign of a change, and of a trend with the share.", "The learned potential slightly favours polar forms. Of the first 135 cells that were searched again from another seed, two ended lower, by 1 and 4 meV per formula unit. "], "doubts": ["Some of these results are doubtful; see the notes after them."], "static_permittivity_along_a_b_c": {"r²SCAN+rVV10": [158, 214], "PBEsol": [184, 224], "LDA": [120, 124]}, "optical_permittivity_along_a_b_c": {"PBEsol on the r²SCAN+rVV10 structure": [6.2, 6.26, 5.83], "PBEsol": [6.18, 6.23, 5.76], "LDA": [6.26, 6.31, 5.95]}, "normal to the film": {"static_permittivity's_numerical_range": {"r²SCAN+rVV10": [67.5, 84.9], "PBEsol": [56.6, 65.0], "LDA": [77.2, 85.0]}, "permittivity_between_fields_of_±1_MV_per_cm": {"r²SCAN+rVV10": 334, "PBEsol": 64.7, "LDA": 311}, "polarisation_gained_in_each_field_uC_per_cm2": {"r²SCAN+rVV10": [5.16, 53.73], "PBEsol": [4.53, 6.74], "LDA": [5.62, 49.25]}, "energy_stored_in_each_field_J_per_cm3": {"r²SCAN+rVV10": [2.42, 2.51], "PBEsol": [2.18, 3.73], "LDA": [2.6, 2.51]}}, "soft_mode_along_a_b_c_per_cm": {"r²SCAN+rVV10": [96, 43, 113], "PBEsol": [89, 40, 110], "LDA": [96, 88, 114]}, "its_share_of_the_ions'_permittivity": {"r²SCAN+rVV10": [0.35, 0.24, 0.24], "PBEsol": [0.43, 0.17, 0.17], "LDA": [0.23, 0.33, 0.23]}, "the_cell's_lowest_and_highest_optical_vibration_per_cm": {"PBEsol": [40, 823]}, "gap_eV": {"r²SCAN+rVV10": 2.57, "PBEsol": 2.16, "LDA": 2.17, "HSE06": 3.71, "dielectric-dependent hybrid": 3.66}, "dielectric-dependent_hybrid's_share_of_exact_exchange": 0.164, "space_group": {"r²SCAN+rVV10": "Pm, with a polar distortion", "PBEsol": "Pm, with a polar distortion", "LDA": "Pm, with a polar distortion"}, "a_b_c_A": {"r²SCAN+rVV10": [3.829, 3.829, 3.892], "PBEsol": [3.824, 3.824, 3.89], "LDA": [3.784, 3.784, 3.844]}, "angles_deg": {"r²SCAN+rVV10": [90.0, 90.0, 90.0], "PBEsol": [89.9, 90.0, 90.0], "LDA": [89.9, 90.0, 90.0]}, "volume_per_formula_unit_A3": {"r²SCAN+rVV10": 57.06, "PBEsol": 56.9, "LDA": 55.05}, "mean_polar_shift_of_Ti_along_a_b_c_A": {"r²SCAN+rVV10": [0.0, 0.005, 0.102], "PBEsol": [0.0, 0.009, 0.115], "LDA": [0.0, 0.01, 0.088]}, "mean_angle_at_the_anions_that_join_octahedra_deg": {"r²SCAN+rVV10": 161.2, "PBEsol": 160.5, "LDA": 159.8}, "as_a_film": {"normal_along_a_b_c": [0.0, 0.0, 1.0], "mean_stress_in_the_plane_GPa": {"r²SCAN+rVV10": -2.5, "PBEsol": -2.1, "LDA": -3.2}, "energy_over_the_stress-free_cell_meV_per_formula_unit": {"r²SCAN+rVV10": 14.8, "PBEsol": 15.6, "LDA": 14.7}}, "what_explains_them_in_r²SCAN+rVV10": {"by_element": {"Sr": {"mean_bond_A": 2.657, "shortest_bond_A": 2.469, "coordination": 10.1, "largest_shift_A": 0.12, "mean_PBEsol_born_charge_along_a_b_c_e": [2.52, 2.48, 2.58]}, "Ca": {"mean_bond_A": 2.526, "shortest_bond_A": 2.317, "coordination": 8.1, "largest_shift_A": 0.22, "mean_PBEsol_born_charge_along_a_b_c_e": [2.48, 2.61, 2.47]}, "Ti": {"mean_bond_A": 1.94, "shortest_bond_A": 1.861, "coordination": 5.8, "largest_shift_A": 0.11, "mean_PBEsol_born_charge_along_a_b_c_e": [7.02, 7.09, 6.29]}, "O": {"largest_shift_A": 0.39, "mean_PBEsol_born_charge_along_a_b_c_e": [-3.17, -3.21, -2.94]}}, "framework's_bonds": {"ideal": 48, "lost": 0, "new": 0}, "valence_edge": {"over_the_mean_potential_at_the_oxygen_cores_eV": 122.13, "elements'_shares": {"O": 0.97}}, "conduction_edge": {"over_the_mean_potential_at_the_oxygen_cores_eV": 124.7, "elements'_shares": {"Ti": 0.94}}}, "changes": {"from": "perovskite SrTiO₃ with 4 Ca for Sr in 8 formula units, with its cations in a quasi-random order, as a (001) film at 0% biaxial strain", "1000 over the static permittivity normal to the film": {"r²SCAN+rVV10": 8.0, "PBEsol": 11.1, "LDA": 4.7, "methods_agree_on_the_sign": "yes"}, "1000 over the mean static permittivity": {"r²SCAN+rVV10": 4.1, "PBEsol": -0.4, "LDA": 3.9, "methods_agree_on_the_sign": "no"}, "the permittivity between fields of ±1 MV/cm normal to the film": {"r²SCAN+rVV10": 190.0, "PBEsol": -81.3, "LDA": 191.0, "methods_agree_on_the_sign": "no"}, "the gap, in eV": {"r²SCAN+rVV10": 0.12, "PBEsol": 0.05, "LDA": 0.09, "HSE06": 0.12, "dielectric-dependent hybrid": 0.09, "methods_agree_on_the_sign": "yes"}}, "r²SCAN+rVV10_structure": {"cell_A": [[7.658, 0.0, 0.0], [0.0, 7.658, 0.0], [0.0, 0.002, 7.785]], "fractional_positions": {"Sr": "0.0000 0.9961 0.9970; 0.0000 0.9862 0.5027; 0.0000 0.4883 0.5025; 0.5000 0.0137 0.0021", "Ca": "0.0000 0.4959 0.0073; 0.5000 0.0062 0.5126; 0.5000 0.5173 0.0182; 0.5000 0.5043 0.5069", "Ti": "0.2515 0.2494 0.2595; 0.2536 0.2555 0.7574; 0.2541 0.7503 0.2580; 0.2512 0.7458 0.7583; 0.7485 0.2494 0.2595; 0.7464 0.2555 0.7574; 0.7459 0.7503 0.2580; 0.7488 0.7458 0.7583", "O": "0.2873 0.2831 0.9950; 0.0000 0.2794 0.2153; 0.2288 0.9989 0.2205; 0.2185 0.2260 0.4953; 0.0000 0.2713 0.7821; 0.2430 0.0007 0.7696; 0.2193 0.7134 0.9954; 0.0000 0.7252 0.2757; 0.2842 0.4989 0.2754; 0.2880 0.7787 0.4949; 0.0000 0.7396 0.7183; 0.2661 0.5006 0.7098; 0.7127 0.2831 0.9950; 0.5000 0.2157 0.2820; 0.7712 0.9989 0.2205; 0.7815 0.2260 0.4953; 0.5000 0.2375 0.7075; 0.7570 0.0007 0.7696; 0.7807 0.7134 0.9954; 0.5000 0.7668 0.2067; 0.7158 0.4989 0.2754; 0.7120 0.7787 0.4949; 0.5000 0.7536 0.7849; 0.7339 0.5006 0.7098"}}, "notes_on_the_results": {"doubts": ["The dopants have one of several orientations to the film, the same at every strain. In the stress-free cell, PBEsol's permittivity is 127 normal to this plane, and 36.5 to 355 over the planes that are equivalent without dopants or distortions.", "In r²SCAN+rVV10 and the LDA a field of 1 MV/cm seems to switch the cell to another polarisation or form, which may even lie slightly lower, so the permittivity between the fields includes that jump, and may not be reversible.", "In r²SCAN+rVV10, PBEsol and the LDA the cell is polar, so its permittivity may be a frozen ferroelectric's, and far from that at room temperature."]}, "run_times": ["a search with the learned potential PET-MAD, 2 runs (40 atoms): 148 to 153 s each on 16 vCPUs (Intel Xeon).", "PBEsol relaxation in VASP, 8 runs (40 atoms): 291 to 520 s each on 32 vCPUs (AMD EPYC, Intel Xeon).", "PBEsol forces on displaced atoms in VASP, 13 runs (40 atoms): 858 to 3,140 s each on 32 vCPUs (AMD EPYC, Intel Xeon).", "r²SCAN+rVV10 relaxation in VASP, 3 runs (40 atoms): 643 to 1,281 s each on 32 vCPUs (AMD EPYC, Intel Xeon).", "PBEsol permittivity and Born charges by perturbation theory in VASP, 3 runs (40 atoms): 1,989 to 2,744 s each on 32 vCPUs (AMD EPYC, Intel Xeon).", "r²SCAN+rVV10 forces on displaced atoms in VASP, 8 runs (40 atoms): 904 to 1,360 s each on 32 vCPUs (AMD EPYC).", "r²SCAN+rVV10 relaxation under constant forces in VASP, 7 runs (40 atoms): 1,237 to 1,759 s each on 32 vCPUs (AMD EPYC).", "r²SCAN+rVV10 levels on a fine mesh in VASP (40 atoms): 865 s on 32 vCPUs (AMD EPYC).", "PBEsol relaxation under constant forces in VASP, 2 runs (40 atoms): 597 to 645 s each on 32 vCPUs (AMD EPYC).", "PBEsol levels on a fine mesh in VASP, 3 runs (40 atoms): 485 to 624 s each on 32 vCPUs (AMD EPYC).", "LDA relaxation in VASP, 2 runs (40 atoms): 832 to 902 s each on 32 vCPUs (AMD EPYC).", "LDA forces on displaced atoms in VASP, 5 runs (40 atoms): 241 to 1,967 s each on 32 vCPUs (AMD EPYC).", "LDA permittivity and Born charges by perturbation theory in VASP (40 atoms): 1,720 s on 32 vCPUs (AMD EPYC).", "LDA relaxation under constant forces in VASP, 3 runs (40 atoms): 431 to 1,296 s each on 32 vCPUs (AMD EPYC).", "LDA levels on a fine mesh in VASP (40 atoms): 290 s on 32 vCPUs (Intel Xeon).", "HSE06 single point in VASP, 2 runs (40 atoms): 1,207 to 1,650 s each on 32 vCPUs (AMD EPYC).", "dielectric-dependent hybrid single point in VASP (40 atoms): 1,134 s on 32 vCPUs (AMD EPYC)."]}